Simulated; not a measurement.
{"formula": "AgCrGeS3", "space_group": "Cmcm", "property": "altermagnetism and spin splitting", "method": {"name": "r²SCAN", "program": "dft", "known_error": "Its classing of a given order agreed with a second analysis for all 137 antiferromagnets in our tests, and r²SCAN overstated the largest splitting by 40% in the one metal that we set against photoemission (Yang et al., arXiv:2405.12575)."}, "notes": ["The remaining notes are on the crystal's structure and ground state.", "r²SCAN can choose the wrong magnetic order, or give one to a crystal that really has none."], "caution": "The crystal's structure or ground state is in some doubt; see the notes after the results.", "values": {"is_altermagnet": true, "largest_spin_moment_within_a_sphere_μB": 2.71, "wave_type": "d", "mean_splitting_in_the_top_1_eV_of_filled_states_eV": 0.042, "mean_splitting_in_the_bottom_1_eV_of_empty_states_eV": 0.049, "largest_splitting_in_those_filled_states_eV": 0.281, "is_clearly_below_other_sorts_of_order": true, "best_other_order_less_best_altermagnet_meV_per_magnetic_atom": 1.2}, "structure": {"cell": {"a": 3.492, "b": 14.06, "c": 9.545}, "sites": [["Ag", "4c", 0, 0.3126, 0.25], ["Cr", "4a", 0, 0, 0], ["Ge", "4c", 0, 0.6582, 0.25], ["S", "4c", 0, 0.0411, 0.25], ["S", "8f", 0, 0.3838, 0.0173]], "relaxed_in": "r²SCAN", "starting_structure": "a calculated one from the Open Quantum Materials Database"}, "ground_state": {"method": "r²SCAN", "program": "dft", "energy_above_hull_meV_per_atom": 70, "magnetic_order": "antiferromagnetic"}, "notes_on_the_results": {"notes": ["In the calculated order, spins are parallel out to 3.49 Å, and opposed in all of the Cr–Cr pairs at 4.77 Å and in all at 5.91 Å. The real crystal's pattern can be another.", "It is an altermagnet, of d-wave type. No translation or inversion takes one spin's atoms to the other's, but a twofold rotation does. So the two spins' bands are split, with a sign that changes across two surfaces through Γ. Of the orders that were searched, the best that isn't an altermagnet lies 1.2 meV per Cr higher. That compares the best order of each sort on the structure and k-points of the search's rougher runs, and so leaves out what each gains by relaxing. The two oppose about the same shares of the near pairs of spins, so a list of orders by those shares may show them as one. An order that alternates from cell to cell is no altermagnet. For each of the 5 distinct ways to double the cell, the one that is most like this order was also run, with no atom moved from this order's own relaxed structure. The lowest of those, which alternates across the (010) planes, lies 1.2 meV per Cr higher. The energy that is given for the best other order counts the lowest of the doubled cells too.", "The splittings leave out spin–orbit coupling, and are between each band and the same band of the other spin at its k-point. A mean splitting is over a mesh of 1,009 k-points that is skewed to keep off the planes where symmetry allows no splitting. The largest splitting found in the top 1 eV of the filled states is 0.28 eV, between −0.67 and −0.39 eV from the valence top, at a point near k = (0.4, 0.6, 0.17). Bands are paired in order of energy, which understates a splitting where they cross. Here k is in the reciprocal axes of the conventional cell.", "The remaining notes are on the crystal's structure and ground state.", "In rougher runs, whose k-points may differ, another magnetic order lies only 2.2 meV per Cr above the one that is given, and has a gap in r²SCAN that is about 0.4 eV narrower.", "Without a U, the gap in r²SCAN of a compound with moments on an open d shell can be several times too narrow."]}, "run_times": {"this_property": ["r²SCAN single point with band energies (12 atoms, 180 k-points, bands at 504 k-points, spin-polarised): 42 s on 16 vCPUs (AMD EPYC).", "r²SCAN single point (12 atoms, 80 k-points, spin-polarised): 22 s on 4 vCPUs (AMD EPYC).", "r²SCAN single point, 5 runs (24 atoms, 40 k-points, spin-polarised): 14 to 23 s each on 16 vCPUs (AMD EPYC), summing to 86 s.", "Together these used 36 vCPU-minutes."]}}